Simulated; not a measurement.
{"formula": "CsOsHBr6", "space_group": "P-1", "property": "effective masses", "method": {"name": "r²SCAN+rVV10 without spin–orbit coupling or phonons, as the bare bands' conductivity masses, averaged over each edge's carriers at 300 K", "program": "The DFT code and BoltzTraP2 26.3.1"}, "notes": ["A carrier's mass is the harmonic mean over directions.", "The distance to the next band is the least at one k-point, among the states within 0.1 eV of the edge.", "Spin–orbit coupling on its heavy atoms can change the masses markedly.", "The moments are held in their order, which a real crystal may have lost at 300 K. Another order, even of nearly the same energy, can halve or double a heavy mass.", "The remaining notes are on the crystal's structure and ground state.", "Without a U, the gap in r²SCAN+rVV10 of a compound with moments on an open d shell can be several times too narrow.", "The magnetic orders were compared without spin–orbit coupling, which is strong on Os, and can change which is lowest.", "r²SCAN+rVV10 can choose the wrong magnetic order, or give one to a crystal that really has none."], "caution": "Some of these results are doubtful; see the notes after them.", "structure": {"cell": {"a": 6.383, "b": 6.42, "c": 6.615, "alpha": 78.48, "beta": 78.21, "gamma": 95.34}, "sites": [["Cs", "1a", 0, 0, 0], ["Os", "1h", 0.5, 0.5, 0.5], ["H", "1g", 0, 0.5, 0.5], ["Br", "2i", 0.1622, 0.3141, 0.4386], ["Br", "2i", 0.2903, 0.5648, 0.8334], ["Br", "2i", 0.4306, 0.8464, 0.2966]], "relaxed_in": "r²SCAN+rVV10", "starting_structure": "a calculated one from the Alexandria database"}, "values": {"electron_mass_mₑ": 7.0, "electron_masses_by_direction_mₑ": {"at 4° from [10−1]": 3.6, "at 5° from the normal to the ac plane": 10, "at 5° from [101]": 18}, "electron_density_of_states_mass_mₑ": 6.6, "effective_density_of_conduction_states_at_300_K_per_cm3": 4.3e+20, "distance_to_the_next_conduction_band_of_its_spin_eV": 0.12, "hole_mass_mₑ": 7.2, "hole_masses_by_direction_mₑ": {"at 12° from b": 4.0, "at 20° from [11−1]": 9.0, "at 4° from [101]": 19}, "hole_density_of_states_mass_mₑ": 8.3, "effective_density_of_valence_states_at_300_K_per_cm3": 6e+20, "distance_to_the_next_valence_band_of_its_spin_eV": 0.31}, "ground_state": {"method": "r²SCAN+rVV10", "program": "dft", "energy_above_hull_meV_per_atom": 36, "magnetic_order": "antiferromagnetic"}, "notes_on_the_results": {"notes": ["The gap of these bands, 0.43 eV, is well under HSE06's, 1.37, so their edges may be other states than the real ones, or have other shapes.", "The magnetic cell is twice as large as the crystal's primitive cell. That folds the bands, so the next band can be the same one, brought from another wavevector.", "The remaining notes are on the crystal's structure and ground state.", "By the formula's charges, its Os has four 5d electrons, and in an octahedron spin–orbit coupling usually leaves such an ion with no moment (J = 0). So the real crystal may well have no moments on Os, and no order of them. In our tests K₂OsBr₆ and Ba₂YIrO₆ kept their moments even with the coupling, though both are really non-magnetic (Warzanowski et al., doi:10.1103/PhysRevB.108.125120, 2023; and Hammerath et al., arXiv:1707.06027, 2017)."], "on_the_method": {"known_error": "We have no test on magnets or on bands as narrow as its electrons' and holes', whose masses depend strongly on the functional, and whose real carriers often hop as small polarons."}}, "run_times": {"this_property": ["r²SCAN+rVV10 single point with band energies, 6 runs (18 atoms, 84 k-points, spin-polarised): from 23 s (bands at 1 k-point) to 1.9 min (bands at 320 k-points) on 16 vCPUs, summing to 4.7 min.", "BoltzTraP2, band interpolation and Boltzmann transport (18 atoms, 8 bands, 339 irreducible k-points): 5 s on 4 vCPUs (AMD EPYC).", "Together these used 75 vCPU-minutes."]}}